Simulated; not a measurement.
{"formula": "CaB3O3(OH)5·4H2O", "space_group": "P2_1/c", "property": "relaxed structure and ground state", "method": {"name": "vdW-DF2", "program": "VASP 6.6.1", "in_general": "The crystal is relaxed with density functional theory in VASP, a plane-wave PAW code, using vdW-DF2, a nonlocal van der Waals functional, with spin. DFT starts from a learned potential's guess (PET-MAD or PET-OMat) where that lies near the starting structure, and from the starting structure too where the guess goes far. A few collinear magnetic orders are tried wherever a moment survives, and the relaxation keeps the starting symmetry unless such an order lowers it. All this is at 0 K, for perfectly ordered crystals, without zero-point energy, spin–orbit coupling or a Hubbard U. VASP gives the energies, forces and stresses, and our own optimiser moves the atoms and the cell, with the stress corrected for the finite cutoff."}, "structure": {"cell": {"a": 8.552, "b": 12.3, "c": 10.774, "beta": 114.41}, "sites": [["Ca", "4e", 0.1538, 0.1324, 0.0339], ["H", "4e", 0.0171, 0.7028, 0.7811], ["H", "4e", 0.1869, 0.7404, 0.0171], ["H", "4e", 0.2217, -0.0282, 0.4491], ["H", "4e", 0.1672, 0.1198, 0.5858], ["H", "4e", 0.3014, 0.0935, 0.3234], ["H", "4e", 0.3324, 0.5962, 0.6391], ["H", "4e", 0.3411, 0.6095, 0.8344], ["H", "4e", 0.3474, 0.1611, 0.5968], ["H", "4e", 0.3833, 0.097, 0.8918], ["H", "4e", 0.3581, 0.733, 0.8126], ["H", "4e", 0.3541, 0.2172, 0.3332], ["H", "4e", 0.4216, 0.62, 0.1705], ["H", "4e", 0.4907, 0.6444, 0.4725], ["B", "4e", 0.0174, 0.5343, 0.7578], ["B", "4e", 0.1753, 0.6032, 0.4301], ["B", "4e", 0.2199, 0.5705, 0.2139], ["O", "4e", -0.014, 0.6489, 0.7082], ["O", "4e", 0.0244, 0.5325, 0.3655], ["O", "4e", 0.0939, 0.0064, 0.6691], ["O", "4e", 0.1051, 0.7088, 0.4537], ["O", "4e", 0.2017, 0.5174, 0.8538], ["O", "4e", 0.2236, 0.1774, 0.5562], ["O", "4e", 0.27, 0.622, 0.3385], ["O", "4e", 0.3013, 0.5947, 0.1277], ["O", "4e", 0.2956, 0.5498, 0.5581], ["O", "4e", 0.3499, 0.1501, 0.2824], ["O", "4e", 0.3937, 0.1562, 0.9546], ["O", "4e", 0.4127, 0.6632, 0.8115]], "relaxed_in": "vdW-DF2", "starting_structure": "one from the Crystallography Open Database (Clark, Acta Crystallographica, 1959, doi:10.1107/S0365110X59000457), to which we added H by geometry", "before_relaxation": {"space_group": "P2_1/c", "cell": {"a": 8.405, "b": 12.06, "c": 10.63, "beta": 114}, "sites": [["Ca", "4e", 0.16, 0.129, 0.022], ["H", "4e", 0.0565, 0.7186, 0.7778], ["H", "4e", 0.154, 0.7328, 0.0218], ["H", "4e", 0.2016, 0.0012, 0.4505], ["H", "4e", 0.2063, 0.1214, 0.6147], ["H", "4e", 0.2621, 0.113, 0.2819], ["H", "4e", 0.3215, 0.5918, 0.6401], ["H", "4e", 0.3351, 0.6268, 0.8426], ["H", "4e", 0.3404, 0.1774, 0.5594], ["H", "4e", 0.3449, 0.0835, 0.882], ["H", "4e", 0.3817, 0.7485, 0.8033], ["H", "4e", 0.3879, 0.2204, 0.3163], ["H", "4e", 0.4121, 0.5927, 0.134], ["H", "4e", 0.4874, 0.6446, 0.5036], ["B", "4e", 0.024, 0.533, 0.768], ["B", "4e", 0.165, 0.608, 0.427], ["B", "4e", 0.211, 0.578, 0.206], ["O", "4e", 0.01, 0.652, 0.72], ["O", "4e", 0.018, 0.532, 0.361], ["O", "4e", 0.081, 0.01, 0.664], ["O", "4e", 0.088, 0.708, 0.457], ["O", "4e", 0.213, 0.514, 0.863], ["O", "4e", 0.216, 0.166, 0.54], ["O", "4e", 0.248, 0.631, 0.326], ["O", "4e", 0.29, 0.601, 0.123], ["O", "4e", 0.296, 0.56, 0.548], ["O", "4e", 0.356, 0.15, 0.264], ["O", "4e", 0.385, 0.149, 0.943], ["O", "4e", 0.414, 0.669, 0.812]]}}, "values": {"volume_Å3_per_atom": 8.9, "density_g_per_cm3": 1.79, "formation_energy_eV_per_atom": -1.587, "band_gap_eV": 4.55, "least_direct_gap_eV": 4.55, "magnetic_order": "none"}, "notes_on_the_results": {"notes": ["Relaxed CaB₃O₃(OH)₅·4H₂O: space group P2_1/c, 116 atoms in the primitive cell, 8.90 Å³ per atom, 1.79 g/cm³", "Neighbours: Ca has 8 O at 2.39 to 2.64 Å. H1 and H2 have 1 O at 0.97 to 0.98 Å, and face 1 O at 2.01 to 2.15 Å (O–H···O 162 to 169°). H3, H4, H6, H8, H10, H11, H12 and H13 have 1 O at 0.98 to 0.99 Å, and face 1 O at 1.84 to 2.00 Å (O–H···O 160 to 178°). H5 and H7 have 1 O at 1.00 Å, and face 1 O at 1.71 to 1.72 Å (O–H···O 166 to 173°). H9 has 1 O at 0.97 Å, and faces 1 O at 2.84 Å (O–H···O 141°, beyond van der Waals contact). B1 and B2 have 4 O at 1.47 to 1.53 Å. B3 has 3 O (1 at 1.36, 1 at 1.38 and 1 at 1.40 Å). O1, O4 and O9 have 1 H at 0.97 to 0.98 Å, 1 B at 1.49 to 1.50 Å and 1 Ca at 2.39 to 2.51 Å. O2 has 2 B at 1.47 and 1.48 Å (126° apart) and 2 Ca at 2.52 and 2.64 Å. O3 and O7 have 2 B at 1.36 to 1.53 Å (121 to 124° apart). O5 and O8 have 1 H at 0.98 to 0.99 Å and 1 B at 1.40 to 1.50 Å. O6, O10 and O11 have 2 H at 0.97 to 1.00 Å (103 to 107° apart) and 1 Ca at 2.40 to 2.54 Å. O12 has 2 H at 0.98 and 1.00 Å (103° apart).", "The strongest bonds, judged by their lengths, form separate Ca₂H₂₂B₆O₂₂ and H₂O groups, and the shortest contact between those is H–O at 1.72 Å. Between atoms other than H it is O–O at 2.71 Å.", "DFT ends in this structure from the starting structure. From a learned potential's guess it ends with 20 of the 116 atoms over 0.15 Å from their places here, by up to 0.95 Å for H. That is 203 meV lower for all 116 atoms together.", "Formation energy: −1.587 eV per atom, from fcc Ca (space group Fm-3m), H₂ molecules, α-rhombohedral B (space group R-3m) and O₂ molecules.", "Magnetism: no moments survive from a start with parallel spins.", "Band gap (vdW-DF2): 4.55 eV, direct, at Γ. The valence bands are as high at the zone-boundary point k = (0.5, 0, 0), to within 0.01 eV. Here k is in the reciprocal axes of the conventional cell."]}, "run_times": {"this_calculation": ["The learned potential PET-MAD, first guess at the structure, which DFT may not use (116 atoms): 77 s on 4 vCPUs (AMD EPYC).", "VASP, vdW-DF2 single point, 2 runs (116 atoms, 6 k-points, spin-polarised, light settings): 9.9 to 14 min each on 32 vCPUs (AMD EPYC).", "The learned potential PET-OMat, finite-difference Hessian to precondition DFT's relaxation, 6 runs (116 atoms): 60 to 67 s each on 4 vCPUs (AMD EPYC), summing to 6.2 min.", "VASP, vdW-DF2 relaxation, 5 runs (116 atoms): from 16 min (4 k-points, 3 steps) to 76 min (6 k-points, 7 steps) on 32 vCPUs, summing to 3.7 h.", "VASP, vdW-DF2 relaxation, unconverged (116 atoms, 4 k-points, 26 steps): 2.1 h on 32 vCPUs (Intel Xeon).", "VASP, vdW-DF2 single point with band energies (116 atoms, 12 k-points, bands at 56 k-points): 56 min on 32 vCPUs (AMD EPYC).", "Together these used 228 vCPU-hours."]}}